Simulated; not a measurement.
{"formula": "TaNbRhIr", "space_group": "I-4m2", "property": "Bader charges", "method": {"name": "r²SCAN, with Bader's analysis of the density", "program": "our DFT code", "known_error": "In our tests on over 100 crystals, our DFT code's and VASP's mean charges of an element differed by 0.01 e in the median, and by about 0.3 e at most, in perchlorates, where our DFT code's match a calculation with all the electrons."}, "notes": ["A Bader charge is not an oxidation state: in a salt it's usually smaller, and in an alloy it also counts how the atoms share the space.", "Our own script averages the atoms' charges, and gives any maximum of the density on a bond between two like atoms of a non-metal or metalloid to those atoms.", "Electrons between the atoms, as in an electride, count as an atom's unless the density has a maximum there.", "The values leave out spin–orbit coupling."], "structure": {"cell": {"a": 4.049, "c": 7.672}, "sites": [["Ta", "2a", 0, 0, 0], ["Nb", "2b", 0, 0, 0.5], ["Rh", "2c", 0, 0.5, 0.25], ["Ir", "2d", 0, 0.5, 0.75]], "relaxed_in": "r²SCAN", "starting_structure": "a calculated one from the Alexandria database"}, "values": {"mean_charges_e": {"Ta": 1.21, "Nb": 1.14, "Rh": -0.9, "Ir": -1.45}, "mean_basin_volumes_Å3": {"Ta": 13.4, "Nb": 12.9, "Rh": 16.8, "Ir": 19.8}}, "ground_state": {"method": "r²SCAN", "program": "our DFT code", "energy_above_hull_meV_per_atom": 39, "magnetic_order": "none"}, "run_times": {"this_property": ["Our DFT code, r²SCAN single point with Bader charges (4 atoms, 3,456 k-points): 41 s on 4 vCPUs (Intel Xeon)."]}}